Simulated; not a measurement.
{"formula": "C14H16N2O", "space_group": "P-1", "property": "effective masses", "method": {"name": "r²SCAN+rVV10 without spin–orbit coupling or phonons, as the bare bands' conductivity masses, averaged over each edge's carriers at 300 K", "program": "The DFT code and BoltzTraP2 26.3.1"}, "notes": ["A carrier's mass is the harmonic mean over directions.", "The distance to the next band is the least at one k-point, among the states within 0.1 eV of the edge.", "A density-of-states mass gives the effective density of states at 300 K, and can lie under the conductivity mass where a band isn't parabolic.", "Coordinates of k are in the reciprocal axes of the conventional cell.", "The remaining notes are on the crystal's structure and ground state.", "In a crystal of molecules, the gap in r²SCAN+rVV10 was typically 35 to 45% narrower than by G₀W₀ in our tests."], "structure": {"cell": {"a": 5.822, "b": 9.097, "c": 11.57, "alpha": 110.54, "beta": 87.64, "gamma": 98.66}, "sites": [["C", "2i", 0.0164, 0.1313, 0.2401], ["C", "2i", 0.0362, 0.1713, 0.8587], ["C", "2i", 0.054, 0.5821, 0.7187], ["C", "2i", 0.0914, 0.0254, 0.8416], ["C", "2i", 0.096, 0.7577, 0.778], ["C", "2i", 0.1197, 0.806, 0.2292], ["C", "2i", 0.1292, 0.3159, 0.9646], ["C", "2i", 0.2083, 0.849, 0.4313], ["C", "2i", 0.2276, 0.1659, 0.3186], ["C", "2i", 0.2165, 0.5201, 0.6106], ["C", "2i", 0.2764, 0.8399, 0.8729], ["C", "2i", 0.3142, 0.7289, 0.188], ["C", "2i", 0.4074, 0.7777, 0.3987], ["C", "2i", 0.46, 0.7155, 0.2744], ["H", "2i", -0.016, 0.371, 0.0158], ["H", "2i", 0.0789, 0.5282, 0.7874], ["H", "2i", 0.1265, 0.4573, 0.3131], ["H", "2i", 0.1627, 0.9012, 0.5277], ["H", "2i", 0.186, 0.1494, 0.4064], ["H", "2i", 0.1717, 0.3919, 0.5663], ["H", "2i", 0.2042, 0.5756, 0.5418], ["H", "2i", 0.2312, 0.4056, 0.9327], ["H", "2i", 0.2358, 0.2916, 0.029], ["H", "2i", 0.3087, 0.2879, 0.3372], ["H", "2i", 0.3547, 0.0875, 0.2738], ["H", "2i", 0.3535, 0.6869, 0.0904], ["H", "2i", 0.3768, 0.0837, 0.9719], ["H", "2i", 0.3966, 0.5451, 0.6428], ["H", "2i", 0.3858, 0.3408, 0.7537], ["H", "2i", 0.5182, 0.7714, 0.4692], ["O", "2i", 0.4149, 0.7793, 0.9148], ["N", "2i", 0.0649, 0.862, 0.3494], ["N", "2i", 0.2623, 0.9982, 0.9097]], "relaxed_in": "r²SCAN+rVV10", "starting_structure": "a measured one from the Crystallography Open Database"}, "values": {"electron_mass_mₑ": 11, "electron_masses_by_direction_mₑ": {"at 14° from b": 5.3, "at 19° from the normal to the bc plane": 15, "at 14° from the normal to the ab plane": 47}, "electron_density_of_states_mass_mₑ": 8.1, "effective_density_of_conduction_states_at_300_K_per_cm3": 5.8e+20, "conduction_bottom_at": "zone-boundary point k = (0.5, −0.5, 0)", "distance_to_the_next_conduction_band_eV": 0.0, "hole_mass_mₑ": 7.6, "hole_masses_by_direction_mₑ": {"at 25° from [101]": 3.8, "at 14° from [10−1]": 11, "at 9° from the normal to the ac plane": 26}, "hole_density_of_states_mass_mₑ": 5.7, "effective_density_of_valence_states_at_300_K_per_cm3": 3.4e+20, "valence_top_at": "zone-boundary point k = (0.5, −0.5, 0)", "distance_to_the_next_valence_band_eV": 0.14}, "ground_state": {"method": "r²SCAN+rVV10", "program": "dft", "energy_above_hull_meV_per_atom": 152, "magnetic_order": "none"}, "notes_on_the_results": {"notes": ["The remaining notes are on the crystal's structure and ground state.", "Its volume ends 8% smaller than in the measured structure from which it began. The calculation leaves out thermal and zero-point expansion."], "on_the_method": {"known_error": "We have no test on crystals of molecules or on bands as narrow as its electrons' and holes', whose masses depend strongly on the functional, and whose real carriers often hop as small polarons."}}, "run_times": {"this_property": ["r²SCAN+rVV10 single point with band energies, 5 runs (66 atoms, 24 k-points): from 6 s (bands at 1 k-point) to 41 s (bands at 320 k-points) on 16 vCPUs (AMD EPYC), summing to 1.9 min.", "BoltzTraP2, band interpolation and Boltzmann transport (66 atoms, 4 bands, 262 irreducible k-points): 3 s on 4 vCPUs (AMD EPYC).", "Together these used 31 vCPU-minutes."]}}